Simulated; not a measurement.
{"step": "Rh(CH2CHCH2)(CO)2* → Rh(CO)2* + CH2CHCH2*", "covered_by": "CH2CHCH2*, 2 in the cell, or 1.9 a nm²", "face": "Rh(211)", "about": "Part of a network of reactions for the thermal atomic layer deposition of Rh on itself. The slab was cut from the crystal at rev-vdW-DF2's lattice (a = 3.811 Å), and is 8.4 Å thick, with its lowest 50% of atoms held. It has (111) terraces three atoms wide, between (100) steps. In rev-vdW-DF2's tests of this slab with Cl, CO and an adatom, a finer k-mesh than the energies' moved an energy of adsorption by up to 0.02 eV (1.3%), a wider cell (where the site was the same) by 0.006 eV (0.4%), and more held layers by 0.03 eV (1.7%), where the percentages are of those energies' mean size. The clean slab has no moment in rev-vdW-DF2, but r²SCAN+rVV10 has a magnetic state that is 2 meV an atom lower, which isn't used.", "method": "Plane-wave PAW DFT in our DFT code. rev-vdW-DF2 made the structures and vibrations, from starts that learned potentials proposed, and r²SCAN+rVV10, optB88-vdW and RPBE are single points on those structures. optB88-vdW is close kin to rev-vdW-DF2, so their agreement shows little. RPBE has no dispersion, so it binds large fragments too weakly, to the slab and to each other. A star marks what is adsorbed. Energies are electronic, with no zero-point energy unless they say so. PET-MAD ran with D3 dispersion. The slab is Rh72, with its lowest 36 atoms held, in a cell of 1.07 nm² by 25 Å, with a dipole correction. Its k-mesh is 2×2 shifted for structures and 3×3 for energies, which are extrapolated from a Gaussian smearing of 0.2 eV. Each energy had a search for lower electronic states. rev-vdW-DF2's also tested for a magnet, and the other methods have spin only where it found one. In a bond or a structure the slab's atoms are marked (s) and the layer's (l), and z is from the slab's highest atom under the layer alone. Atoms count as bonded within 1.22 times the sum of their covalent radii plus 0.1 Å, and hollows of different stacking aren't told apart. Wavenumbers are with the slab held still, so by the reduced mass the stretch of a bond to one of its atoms is too low, by up to about half where that atom is much the lighter. The layer is held still too, so the stretch of a heavy atom's bond to one of its light atoms can be several times too low. The layer's copies are spectators, and whatever the equation names is added to them. Every structure has that same count, which stay whole on the slab but are arranged anew, and its energy is taken against the layer alone, as its own search arranged it, which needn't be the lowest way. What is added can squeeze the spectators into the rest of a small cell, which can cost more than on a wide face at this coverage. Only a metal atom that is added, bare or in a complex, may bond to spectators, and not if one of its ligands is their like. Any other bond to one counts as another species, and so as another step. Whether such a layer would form, or last at a process's temperature, isn't tested here. Each reactant and product is at its lowest found, in a cell of its own with the whole layer. But Rh(CH2CHCH2)(CO)2* was sought by landing the free molecule, so a lower form may lie behind a barrier. A path may pass through such a form, and the values still count from the given one.", "the_layer_alone_in_rev-vdW-DF2": {"copies_by_their_bonds": {"C to 1 Rh (×2); C to 2 Rh": 2}}, "search": "The learned potential PET-MAD began 32 scans, tried tops in 64 further arrangements of the spectators, and refined the lowest. A further search put DFT's top on the clean face among the spectators. DFT tried only the lowest few paths, and a lower one may exist. Moves between sites, of the spectators too, are taken to be faster than the step.", "known_errors": ["Against 15 barriers of small molecules on Ru, Rh, Ir and NiAl, derived from measurements (three are those of functionals that match molecular beams, one of them RPBE), the mean absolute error was 0.41 eV (46% of the mean size) in rev-vdW-DF2, 0.50 (55%) in r²SCAN+rVV10, 0.35 (39%) in optB88-vdW and 0.16 (18%) in RPBE. On average rev-vdW-DF2 put the 7 from the gas 0.56 eV (77%) too low, the 5 splittings on the surface 0.29 eV (31%) too low and the 3 recombinations 0.28 eV (22%) too high. In rev-vdW-DF2, 29 differences between them of over 0.2 eV (0.87 on average) were 58% off, and 86% had the right sign. So rev-vdW-DF2 missed our pass mark (0.2 eV and 25%, with differences under 50% off and 85% right in sign). RPBE met it. Trends between faces are barely tested. No measured case had a halogen, a precursor or a large ligand, or was on Mo or a silicide.", "In all 26 whole reactions that were checked against tabulated enthalpies (of metal halides, carbonyls and RuO₄), all four methods put the way from the gaseous precursor to the film too far uphill, by a mean 1.6 to 1.9 eV a molecule (47% to 57% of the mean size). Their spread doesn't show this error, and how it's shared among the steps is unknown.", "That check is of clean faces. Among spectators only two values were checked, water's binding among O on Ru and CO's barrier to burning among O on Rh (with 0.44 of a layer, against the measured 0.5), and the mean absolute error was 0.18 eV (20% of the mean size) in rev-vdW-DF2, 0.33 (37%) in r²SCAN+rVV10, 0.18 (21%) in optB88-vdW and 0.27 (30%) in RPBE. These are too few for a pass.", "A lower arrangement may exist. A fragment that is no step's reactant has seldom had such a start.", "Of 161 random states and tops on covered faces, a search twice as long from another seed found one lower by over 0.1 eV for 29 (18%), by 1.12 eV at most, and only a higher one for 25. It found one for 1 of the 2 that had none.", "In 14 random cases with no spin in the narrower cells, VASP's r²SCAN+rVV10 gave the saddles' heights over their two ends within 0.008 eV of this program's on average (1.0% of their mean size), and 0.04 eV at worst."], "outcome": "The top is a saddle that was converged on DFT's forces, with a negative curvature along its mode. DFT relaxations from its two sides gave the structures before and after it. Those could stop at 0.05 eV/Å, so either may be a shelf and no true minimum.", "top_above_the_reactants_eV": {"covered": {"rev-vdW-DF2": 0.08, "r²SCAN+rVV10": 0.06, "optB88-vdW": 0.09, "RPBE": 0.09, "range": "0.03 eV, of values near zero (0.03 eV without RPBE)"}, "clean": {"rev-vdW-DF2": 0.04, "r²SCAN+rVV10": 0.09, "optB88-vdW": -0.03, "RPBE": -0.15}}, "top_above_the_free_molecule_eV": {"covered": {"rev-vdW-DF2": -3.47, "r²SCAN+rVV10": -4.02, "optB88-vdW": -3.42, "RPBE": -0.85, "range": "3.17 eV, 108% of their mean size (0.60 eV without RPBE)", "signs": "agree"}, "clean": {"rev-vdW-DF2": -4.26, "r²SCAN+rVV10": -4.81, "optB88-vdW": -4.2, "RPBE": -2.45}}, "rise_of_the_top_from_the_clean_face_eV": {"rev-vdW-DF2": 0.78, "r²SCAN+rVV10": 0.79, "optB88-vdW": 0.78, "RPBE": 1.61, "range": "0.83 eV, 84% of their mean size (0.01 eV without RPBE)", "signs": "agree"}, "entrance": "PET-MAD pressed the molecule through the layer onto the slab and lifted it off in several ways, and DFT relaxed only the highest point of the lowest one or two, with the height of its centre held and springs that keep its bonds from stretching far, which can raise it. A point whose layer then moved by over 0.8 Å is passed over, so the easiest way in may be lower. It lay 4.6 Å from the slab, and at -0.24 eV against the free molecule in rev-vdW-DF2. So no clear barrier over the gas was seen, but the potential may hide one further in.", "rates": {"about": "By transition-state theory, at kT/h over the highest in free energy of the top and the two sides, with no tunnelling, diffusion or count of equivalent paths. Where two fragments meet, a constant is per site, and is to be multiplied by both coverages. The adsorbate's atoms vibrate harmonically on a rigid slab, with imaginary modes and those under 50 cm⁻¹ raised to that, which understates the entropy of what is loosely bound. They leave out the layer's own vibrations and the entropy of its arrangements. The products apart have no energy here, so no rise to them is counted.", "°C": [200, 300, 400], "forward": {"rev-vdW-DF2_zero_point_change_to_the_top_eV": -0.03, "rev-vdW-DF2_prefactor_over_the_top_at_300_°C_per_s": "6.4e+12", "log10_rate_constant_per_s": {"rev-vdW-DF2": [12.3, 12.4, 12.5], "r²SCAN+rVV10": [12.4, 12.5, 12.6], "optB88-vdW": [12.1, 12.2, 12.3], "RPBE": [12.1, 12.2, 12.3], "range": [0.3, 0.3, 0.3], "range_without_RPBE": [0.3, 0.3, 0.3]}}, "from_the_gas": {"about": "Of an ideal gas that is trapped at every collision, and then either leaves or takes this step, on 15 sites a nm². It assumes a free way to where the path begins, which may be a ready hole in the layer, so the real chance may be orders of magnitude lower.", "collisions_per_site_and_s_at_10_Pa": [5700.0, 5200.0, 4800.0], "log10_chance_per_collision_if_the_way_in_is_free": {"rev-vdW-DF2": [0.0, 0.0, 0.0], "r²SCAN+rVV10": [0.0, 0.0, 0.0], "optB88-vdW": [0.0, 0.0, 0.0], "RPBE": [0.0, 0.0, -0.1], "range": [0.0, 0.0, 0.1], "range_without_RPBE": [0.0, 0.0, 0.0]}}}, "in_rev-vdW-DF2": {"apart": {"Rh(CH2CHCH2)(CO)2*": "Rh to 5 Rh; C to 1 Rh (×4)"}, "along_the_path": {"before": {"eV_against_the_top_on_the_structures_mesh": -0.03, "parting_Rh1–C7_Å": 2.12, "bonded": "Rh to 5 Rh; C to 1 Rh (×4)"}, "top": {"eV_against_the_top_on_the_structures_mesh": 0.0, "parting_Rh1–C7_Å": 2.17, "bonded": "Rh to 5 Rh; C to 1 Rh (×5)"}, "after": {"eV_against_the_top_on_the_structures_mesh": -0.29, "parting_Rh1–C7_Å": 3.27, "bonded": "Rh to 5 Rh; C to 1 Rh (×5)"}}, "at_the_top": {"bonds_to_the_slab_Å": {"Rh1–Rh(s)": [2.68, 2.69, 2.71, 2.73, 2.75], "C2–Rh(s)": [2.08], "C5–Rh(s)": [2.24], "C7–Rh(s)": [2.54], "C10–Rh(s)": [1.98], "C12–Rh(s)": [1.95]}, "own_bonds_Å": {"C2–C5": 1.46, "Rh1–C7": 2.17, "C5–C7": 1.44, "Rh1–C10": 2.01, "C10–O11": 1.19, "Rh1–C12": 2.02, "C12–O13": 1.19}, "bader_charge_e": -0.53, "bader_charges_e": {"Rh1": 0.26, "C2": -0.11, "C5": -0.08, "C7": -0.14, "C10": 0.77, "O11": -1.11, "C12": 0.78, "O13": -1.1}, "work_function_eV": {"the_layer_alone": 4.29, "with_it": 4.74}, "wavenumbers_cm-1": "70i 65 72 84 90 118 122 149 197 213 273 318 332 348 368 391 397 415 449 516 617 644 812 868 931 950 981 1141 1179 1309 1393 1407 1738 1764 2828 2958 2982 3034 3039", "to_the_nearest_spectators_Å": ["H8–H(l) 2.10", "C12–C(l) 3.25"], "structure_Å": "Rh1 0.00 0.00 0.90; C2 1.78 -3.96 2.02; H3 2.80 -3.61 2.25; H4 1.54 -4.91 2.50; C5 0.74 -2.94 2.07; H6 -0.20 -3.21 2.56; C7 1.08 -1.54 1.99; H8 2.13 -1.34 1.77; H9 0.65 -0.90 2.79; C10 0.82 1.79 1.30; O11 0.85 2.45 2.28; C12 -1.77 -0.39 1.80; O13 -2.11 -0.39 2.94; Rh(s) -1.00 0.87 -1.47; Rh(s) 1.13 -0.84 -1.46; Rh(s) 1.44 1.72 -0.58; Rh(s) -0.21 -2.59 0.08; Rh(s) -2.39 -0.83 0.01; Rh(s) 1.76 -4.34 -0.03; H(l) 4.21 -1.60 1.78; C(l) -4.22 1.74 1.88"}}, "notes": ["On the clean face, the Rh–C distance is already 2.75 Å in the minimum before the saddle, which is past what counts as a bond. ", "Where a top lies below the reactants or the products, the barrier is only the rise to the higher of those."], "run_times": ["a search for a fragment's layers with the learned potential PET-MAD (152 atoms): 5,100 s on 16 vCPUs (AMD EPYC).", "anneals by molecular dynamics, and relaxations with a learned potential, and not DFT (88 atoms): 55 s on one shared H100.", "relaxations with a learned potential, and not DFT (88 atoms): 1 s on one shared H100.", "rev-vdW-DF2 relaxation of a slab in our DFT code, 5 runs (88 atoms): 121 to 348 s each on 16 vCPUs (AMD EPYC).", "rev-vdW-DF2 single point on a slab in our DFT code, with a search for lower electronic states, 4 runs (88 to 101 atoms): 31 to 1,295 s each on 16 vCPUs (AMD EPYC, Intel Xeon).", "a search for a fragment's poses with the learned potential PET-MAD (85 atoms): 1,250 s on 16 vCPUs (AMD EPYC).", "a search for a step's saddles with the learned potential PET-MAD, 3 runs (85 to 101 atoms): 1,206 to 1,647 s each on 16 vCPUs (AMD EPYC, Intel Xeon).", "a search for a fragment's poses among spectators with the learned potential PET-MAD (101 atoms): 1,125 s on 16 vCPUs (AMD EPYC).", "rev-vdW-DF2 search for a saddle and its ends in our DFT code, with the learned potential PET-MAD choosing the steps (101 atoms): 671 s on 16 vCPUs (AMD EPYC).", "r²SCAN+rVV10 single point on a slab in our DFT code, with a search for lower electronic states, 2 runs (88 to 101 atoms): 226 to 287 s each on 16 vCPUs (AMD EPYC, Intel Xeon).", "optB88-vdW single point on a slab in our DFT code, with a search for lower electronic states, 2 runs (88 to 101 atoms): 64 to 167 s each on 16 vCPUs (AMD EPYC, Intel Xeon).", "RPBE single point on a slab in our DFT code, with a search for lower electronic states, 2 runs (88 to 101 atoms): 38 to 59 s each on 16 vCPUs (AMD EPYC).", "rev-vdW-DF2 force constants of an adsorbate by finite differences in our DFT code, 3 runs (101 atoms): 519 to 1,689 s each on 16 vCPUs (AMD EPYC, Intel Xeon)."]}